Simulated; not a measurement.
{"formula": "MgZrPd", "space_group": "P-62m", "property": "Bader charges", "method": {"name": "r²SCAN, with Bader's analysis of the density", "program": "our DFT code", "known_error": "In our tests on over 100 crystals, our DFT code's and VASP's mean charges of an element differed by 0.01 e in the median, and by about 0.3 e at most, in perchlorates, where our DFT code's match a calculation with all the electrons."}, "notes": ["Sites are numbered by element in the order of the structure's list, and are given only where an element's atoms differ by 0.05 e or more.", "A Bader charge is not an oxidation state: in a salt it's usually smaller, and in an alloy it also counts how the atoms share the space.", "Our own script averages the atoms' charges, and gives any maximum of the density on a bond between two like atoms of a non-metal or metalloid to those atoms.", "Electrons between the atoms, as in an electride, count as an atom's unless the density has a maximum there."], "structure": {"cell": {"a": 7.366, "c": 3.636}, "sites": [["Mg", "3f", 0.253, 0, 0], ["Zr", "3g", 0.5883, 0, 0.5], ["Pd", "1b", 0, 0, 0.5], ["Pd", "2c", "1/3", "2/3", 0]], "relaxed_in": "r²SCAN", "starting_structure": "a calculated one from the Open Quantum Materials Database"}, "values": {"mean_charges_e": {"Mg": 1.48, "Zr": 1.34, "Pd": -2.82}, "charges_of_unlike_sites_e": {"Pd1": -3.05, "Pd2": -2.7}, "mean_basin_volumes_Å3": {"Mg": 6.2, "Zr": 17.5, "Pd": 33.3}}, "ground_state": {"method": "r²SCAN", "program": "our DFT code", "energy_above_hull_meV_per_atom": 52, "magnetic_order": "none"}, "run_times": {"this_property": ["Our DFT code, r²SCAN single point with Bader charges (9 atoms, 686 k-points): 31 s on 4 vCPUs (AMD EPYC)."]}}